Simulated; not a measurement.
{"formula": "CrRuAs", "space_group": "Pnma", "property": "magnetic moments under pressure", "method": {"name": "r²SCAN, from cells of slightly less and more volume with the shape and atoms relaxed, at 0 K", "program": "dft", "known_error": "In our tests of r²SCAN on three strongly magnetic metals, the net moment's fall with pressure was within 12% of the measured one in two of them, but three times too small in YFe₂, and in 29 crystals whose d ln m/d ln V was 1 or more, another meta-GGA found no magnetic order in half, and typically differed by a factor of two in the rest."}, "notes": ["r²SCAN can give V, Cr or Mn moments that are too large, or that the real metal lacks, and may then make it far too soft. In one test, on ten metals in which a third or more of the atoms were of those elements and had at least 1 μB, three bulk moduli were 24 to 43% below the measured ones, and the rest within 18%.", "The remaining notes are on the crystal's structure and ground state.", "r²SCAN can give a metal moments that are too large, or that the real one lacks, and can choose the wrong order.", "r²SCAN's large moments on Cr made several metals' volumes over 5% too large in our tests."], "caution": "The crystal's structure or ground state is in some doubt; see the notes after the results.", "values": {"log_moment_slope_with_log_volume": 0.9, "hydrostatic_bulk_modulus_GPa": 154}, "structure": {"cell": {"a": 6.324, "b": 3.93, "c": 7.167}, "sites": [["Cr", "4c", 0.0271, 0.25, 0.1822], ["Ru", "4c", 0.1466, 0.25, 0.5625], ["As", "4c", 0.266, 0.25, 0.8796]], "relaxed_in": "r²SCAN", "starting_structure": "a calculated one from the Open Quantum Materials Database"}, "ground_state": {"method": "r²SCAN", "program": "dft", "energy_above_hull_meV_per_atom": 0, "magnetic_order": "antiferromagnetic"}, "notes_on_the_results": {"notes": ["With 2% less and more volume (steps of 0.02 in ln V), and the shape and atoms relaxed, in the same magnetic order, the pressure changes by +3.22 and −2.94 GPa, which is a bulk modulus of 154 GPa. Each 1% of volume changes a by 0.52%, b by 0.28% and c by 0.20%.", "The integral of the spin density's size, which is 1.33 μB per atom, changes by −1.85% when squeezed and by +1.76% when stretched, so d ln m/d ln V is 0.90.", "The remaining notes are on the crystal's structure and ground state.", "The ground state's bands, in r²SCAN, touch or overlap only slightly, and that functional can close a real gap."]}, "run_times": {"this_property": ["r²SCAN relaxation in a fixed cell, 6 runs (12 atoms, 540 k-points, spin-polarised): from 38 s (1 step) to 2.1 min (4 steps) on 16 vCPUs (Intel Xeon), summing to 7.0 min."]}}